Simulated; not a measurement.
{"formula": "CdAl4As4S", "space_group": "R3m", "property": "Pockels effect", "method": {"name": "r²SCAN perturbation theory for χ⁽²⁾, the Raman tensors, the Born charges and the vibrations at Γ, in a clamped cell at 0 K and at low optical frequency", "program": "The DFT code, with our own scripts for combining those by Veithen, Gonze and Ghosez's formula", "known_error": "In our tests on ten bulk crystals with gaps over 1.5 eV in r²SCAN, a main entry was typically 16% from the measured one and 0.6 to 1.3 times it, but three or four times off against films of AlN and GaN, and other entries were rougher."}, "notes": ["r is in Voigt's notation, with x along a and z along c. Symmetry gives the entries that aren't listed, and all change sign in the inverted crystal.", "Each largest value is over all polarisations of the light and directions of the field. The field's sense, which isn't given, is the one that makes r positive, and its parts' signs follow that.", "A field E changes the refractive index n by −n³rE/2.", "The remaining notes are on the crystal's structure and ground state.", "The gap in r²SCAN is typically 20 to 30% too narrow, by our tests."], "caution": "Some of these results are doubtful; see the notes after them.", "structure": {"cell": {"a": 4.029, "c": 49.658}, "sites": [["Cd", "3a", 0, 0, 0], ["Al", "3a", 0, 0, 0.1995], ["Al", "3a", 0, 0, 0.4012], ["Al", "3a", 0, 0, 0.5988], ["Al", "3a", 0, 0, 0.8002], ["As", "3a", 0, 0, 0.1498], ["As", "3a", 0, 0, 0.549], ["As", "3a", 0, 0, 0.7505], ["As", "3a", 0, 0, 0.948], ["S", "3a", 0, 0, 0.3555]], "relaxed_in": "r²SCAN", "starting_structure": "a calculated one, made by putting other elements into a structure from the Materials Project or the Crystallography Open Database and relaxing it with the learned potential PET-OMat"}, "values": {"largest_r_pm_per_V": 1.66, "largest_n3r_pm_per_V": 35.1, "largest_n3r_over_the_permittivity_along_the_field_pm_per_V": 3.47, "of_the_largest_r": {"light_polarised": "at θ = 66° from z and φ = −30° from x", "field": "at θ = 75° from z and φ = −30° from x", "electrons_part_pm_per_V": 1.99, "ions_part_pm_per_V": -0.33, "clamped_permittivity_along_the_field": 10.1, "vibrations_that_give_most": [{"frequency_cm-1": 357, "part_pm_per_V": -0.61, "kinetic_energy": "74% on Al and 26% on As"}, {"frequency_cm-1": 224, "part_pm_per_V": 0.17, "kinetic_energy": "84% on S and 15% on Cd"}]}, "r_pm_per_V": {"r33": 1.54, "r22": -1.04, "r51": -0.97, "r13": -0.85}, "electrons_parts_pm_per_V": {"r33": 2.11, "r22": -1.38, "r51": -1.04, "r13": -1.05}, "ions_parts_pm_per_V": {"r33": -0.57, "r22": 0.34, "r51": 0.06, "r13": 0.2}, "refractive_indices_for_light_polarised": {"across c": 2.765, "along c": 2.781}}, "ground_state": {"method": "r²SCAN", "program": "dft", "energy_above_hull_meV_per_atom": 0, "magnetic_order": "none"}, "notes_on_the_results": {"notes": ["The electrons' response keeps r²SCAN's own gap, which is about 2.1 eV on its k-mesh, though a mesh can miss the band edges. The cell is clamped, as above its acoustic resonances, so the part that a piezoelectric strain adds is left out.", "The product n³r is largest for about the same light and field as r.", "The ratio of n³r to the clamped permittivity along the field is largest for about the same light and field as r.", "The k-points, the basis and the real-space grids leave an error of up to about 7% of the largest entry of χ⁽²⁾ or of the Raman tensors. That is the program's own bound, whose part from the k-points was 2 to 25 times the true error in our tests."]}, "run_times": {"this_property": ["r²SCAN DFPT Raman tensors and χ⁽²⁾ with their ground state (10 atoms, 49 k-points, 200-point k-mesh for the field's response in a reduced basis): 29 min on 16 vCPUs (AMD EPYC).", "r²SCAN DFPT Γ-point phonons, permittivity and Born charges with their ground state (10 atoms, 100 k-points, 240-point k-mesh for the field's response in a reduced basis): 8.0 min on 16 vCPUs (AMD EPYC).", "Together these used 9.8 vCPU-hours."]}}